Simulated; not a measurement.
{"formula": "C17H16N2O4S", "space_group": "P-1", "property": "effective masses", "method": {"name": "r²SCAN+rVV10 without spin–orbit coupling or phonons, as the bare bands' conductivity masses, averaged over each edge's carriers at 300 K", "program": "The DFT code and BoltzTraP2 26.3.1"}, "notes": ["A carrier's mass is the harmonic mean over directions.", "The distance to the next band is the least at one k-point, among the states within 0.1 eV of the edge.", "Coordinates of k are in the reciprocal axes of the conventional cell.", "The remaining notes are on the crystal's structure and ground state.", "In a crystal of molecules, the gap in r²SCAN+rVV10 was typically 35 to 45% narrower than by G₀W₀ in our tests."], "structure": {"cell": {"a": 7.609, "b": 9.223, "c": 11.613, "alpha": 70.34, "beta": 78.39, "gamma": 78.15}, "sites": [["C", "2i", 0.0136, 0.4155, 0.2264], ["C", "2i", 0.098, 0.2989, 0.1592], ["C", "2i", 0.1075, 0.5966, 0.5632], ["C", "2i", 0.1175, 0.5505, 0.1937], ["C", "2i", 0.2054, 0.0438, 0.9231], ["C", "2i", 0.2116, 0.0449, 0.8026], ["C", "2i", 0.2084, 0.0227, 0.5518], ["C", "2i", 0.2483, 0.4737, 0.6159], ["C", "2i", 0.2894, 0.4566, 0.7365], ["C", "2i", 0.2825, 0.916, 0.1389], ["C", "2i", 0.2927, 0.9173, 1.0084], ["C", "2i", 0.3048, 0.9181, 0.7637], ["C", "2i", 0.3085, 0.9156, 0.6382], ["C", "2i", 0.3517, 0.384, 0.5453], ["C", "2i", 0.3888, 0.7924, 0.9686], ["C", "2i", 0.394, 0.792, 0.8486], ["C", "2i", 0.4076, 0.8198, 0.4837], ["H", "2i", 0.0108, 0.21, 0.1822], ["H", "2i", 0.0538, 0.6312, 0.2456], ["H", "2i", 0.1132, 0.358, 0.0598], ["H", "2i", 0.1252, 0.6116, 0.0949], ["H", "2i", 0.1105, 0.1232, 0.5596], ["H", "2i", 0.1304, 0.1421, 0.952], ["H", "2i", 0.1419, 0.1444, 0.7384], ["H", "2i", 0.1629, 0.9929, 0.1642], ["H", "2i", 0.2315, 0.2451, 0.1851], ["H", "2i", 0.2553, 0.5072, 0.2157], ["H", "2i", 0.276, 0.799, 0.2032], ["H", "2i", 0.3204, 0.3987, 0.4546], ["H", "2i", 0.4021, 0.956, 0.1504], ["H", "2i", 0.4594, 0.6944, 0.0333], ["H", "2i", 0.4645, 0.6927, 0.8196], ["H", "2i", 0.4788, 0.7347, 0.332], ["O", "2i", 0.0029, 0.3332, 0.3568], ["O", "2i", 0.0879, 0.647, 0.4546], ["O", "2i", 0.1663, 0.5295, 0.8075], ["O", "2i", 0.4295, 0.3841, 0.7765], ["N", "2i", 0.4204, 0.7994, 0.5981], ["N", "2i", 0.4905, 0.2748, 0.5836], ["S", "2i", 0.2565, 0.9792, 0.4162]], "relaxed_in": "r²SCAN+rVV10", "starting_structure": "a measured one from the Crystallography Open Database"}, "values": {"electron_mass_mₑ": 4.2, "electron_masses_by_direction_mₑ": {"along [1−10]": 1.5, "at 13° from [111]": 33, "at 11° from [11−1]": 50}, "electron_density_of_states_mass_mₑ": 5.2, "effective_density_of_conduction_states_at_300_K_per_cm3": 3e+20, "conduction_bottom_at": "zone-boundary point k = (0.5, 0, 0.5)", "distance_to_the_next_conduction_band_eV": 0.13, "hole_mass_mₑ": 3.3, "hole_masses_by_direction_mₑ": {"along [101]": 1.6, "at 25° from [10−1]": 4.4, "at 2° from the normal to the ac plane": 35}, "hole_density_of_states_mass_mₑ": 4.6, "effective_density_of_valence_states_at_300_K_per_cm3": 2.4e+20, "valence_top_at": "zone-boundary point k = (0, 0.5, 0.5)", "distance_to_the_next_valence_band_eV": 0.12}, "ground_state": {"method": "r²SCAN+rVV10", "program": "dft", "energy_above_hull_meV_per_atom": 198, "magnetic_order": "none"}, "notes_on_the_results": {"notes": ["The remaining notes are on the crystal's structure and ground state.", "Its volume ends 7% smaller than in the measured structure from which it began. The calculation leaves out thermal and zero-point expansion."], "on_the_method": {"known_error": "We have no test on crystals of molecules or on bands as narrow as its electrons' and holes', whose masses depend strongly on the functional, and whose real carriers often hop as small polarons."}}, "run_times": {"this_property": ["r²SCAN+rVV10 single point with band energies, 5 runs (80 atoms, 18 k-points): from 53 s (bands at 46 k-points) to 2.6 min (bands at 320 k-points) on 16 vCPUs (Intel Xeon), summing to 9.2 min.", "BoltzTraP2, band interpolation and Boltzmann transport (80 atoms, 4 bands, 393 irreducible k-points): 3 s on 4 vCPUs (AMD EPYC).", "Together these used 2.4 vCPU-hours."]}}